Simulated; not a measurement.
{"material": "amorphous Nb₂Si₂O₉ on InGaSb₂", "family": "amorphous insulators on silicon, germanium and other cubic channels", "design": {"channel": "InGaSb2", "host": "Si", "guest": "Nb", "share": 0.5, "nitrogen": 0}, "what": "one periodic stack of amorphous Nb₂Si₂O₉ and InGaSb₂(001), with two interfaces", "formula": "Ga24In24Nb26O129Sb40Si26", "method": "A stack is periodic, with two abrupt interfaces on InGaSb₂(001), and has no native oxide, interlayer, hydrogen or fixed charge. Both of the channel's faces end in Ga and In. The insulator has just enough extra anions to take the electrons of the faces' cut bonds. The channel is an unstrained, ordered cell of eight atoms, and not a random alloy. The insulator was melted and quenched between the faces by the learned potential PET-MAD, with every mass set to 25 u, under restraints that keep the channel whole, its back bonds free of anions, the anions apart and the film unpolarised. Then r²SCAN relaxed it for up to about eight steps at one k-point, with the channel's inner planes held, and lined up the two sides by the potentials at their atoms. The insulator's edges are medians over 6 cells of the glass alone, which PET-MAD quenched and r²SCAN relaxed. They are from PBE0 with 1/ε∞ of exact exchange, in one snapshot of PET-MAD's zero-point and 300 K vibrations. The channel's edges are HSE06's at r²SCAN's lattice, with the valence edge raised as spin–orbit coupling raises r²SCAN's. The code is our DFT code, but for the channel's lattice and spin–orbit shift and the glass's ε∞, which are VASP's.", "check_against_measurements": {"summary": "This method failed its check, against internal photoemission from one group on 12 channels and photoemission from seven groups on silicon. Between channels, a change in the insulator's conduction edge over the channel's valence edge was 0.68 eV off (root mean square), where 0.5 was allowed and predicting no change gives 0.70. A change of insulator was 0.69 eV off for electrons, against 0.64, and 0.87 for holes, against 0.92. Without silica, both were about twice as far off as predicting no change. Against internal photoemission, the conduction edges of insulators other than silica lay 0.5 eV too low on silicon, on average, and 0.5 eV too high on germanium. Barriers for holes were 0.7 eV too high on average, and Al₂O₃'s and HfO₂'s on silicon 0.9 to 2.3 eV too high. Nine of the alloy channels weren't compared, SiGe among them. The channel's gap, which the barrier for electrons subtracts, is unchecked, as are the density, the permittivity and the bonds.", "properties": {}}, "caveats": ["The potential feels no long-range field, and it sets where the ions near the interface end up, and so the interface's dipole. Melting eight pairs again in r²SCAN moved their mean barriers by up to 0.7 eV, and the standard errors leave that out.", "A stack has a gap if r²SCAN gives it over 0.3 eV at its one k-point. The others are averaged in, and the mean is unsound if they are the majority.", "By our own rule, a cell is partly crystallised if its cations' strongest Bragg peak is over half a perfect crystal's. Glassy ones have 0.15 to 0.4 of it, and some lie between.", "The hybrid's gaps of these glasses can miss those of real films by about 2 eV either way. Silica's is 9.9 eV against a measured 8.9 (Afanas'ev and Stesmans, 2000)."], "caution": "Some of these results are doubtful; see the notes after them.", "this_stack": {"electron_barrier_ev": 1.781, "hole_barrier_ev": 4.794, "r2scan_gap_at_one_k_point_ev": 0.546}, "mean_of_all_stacks": {"electron_barrier_ev": 2.028, "hole_barrier_ev": 4.547, "percent_with_a_gap": 90.0}, "partly_crystallised": false, "strongest_bragg_peak_of_the_cations": 0.218, "mean_atom_of_the_channel_faces": {"bonds_to_insulator_anions": 2.312, "bonds_to_insulator_cations": 0.062, "bonds_along_the_face": 0.0, "share_with_under_four_bonds": 0.0}, "largest_force_left_ev_angstrom": 0.134, "quench_ps": 13.8, "structure_from_learned_potential": {"lattice_angstrom": [[12.697, 0.0, 0.0], [0.0, 12.697, 0.0], [0.0, 0.0, 36.61]], "sites_fractional": [["Ga", 0.936, 0.9687, 0.4394], ["In", 0.2358, 0.2949, 0.434], ["Ga", 0.0217, 0.5697, 0.4443], ["In", 0.2792, 0.7473, 0.4313], ["Ga", 0.4788, 0.9764, 0.4139], ["In", 0.7771, 0.2726, 0.4396], ["Ga", 0.4726, 0.4782, 0.4457], ["In", 0.7373, 0.7478, 0.431], ["Sb", 0.0926, 0.3883, 0.3876], ["Sb", 0.3642, 0.1375, 0.3921], ["Sb", 0.111, 0.8695, 0.3979], ["Sb", 0.3996, 0.614, 0.3881], ["Sb", 0.6053, 0.3641, 0.3983], ["Sb", 0.8837, 0.127, 0.3899], ["Sb", 0.6247, 0.8713, 0.3786], ["Sb", 0.8821, 0.6177, 0.3902], ["Ga", 0.0041, 0.2471, 0.3461], ["In", 0.2382, 0.9926, 0.3496], ["Ga", 0.002, 0.7486, 0.3492], ["In", 0.2479, 0.4965, 0.3481], ["Ga", 0.4969, 0.2487, 0.3487], ["In", 0.7587, 0.0103, 0.3438], ["Ga", 0.4973, 0.7436, 0.3438], ["In", 0.7385, 0.4877, 0.3498], ["Sb", 0.1164, 0.125, 0.3035], ["Sb", 0.3836, 0.375, 0.3035], ["Sb", 0.1164, 0.625, 0.3035], ["Sb", 0.3836, 0.875, 0.3035], ["Sb", 0.6164, 0.125, 0.3035], ["Sb", 0.8836, 0.375, 0.3035], ["Sb", 0.6164, 0.625, 0.3035], ["Sb", 0.8836, 0.875, 0.3035], ["Ga", 0.0, 0.0, 0.2601], ["In", 0.25, 0.25, 0.2601], ["Ga", 0.0, 0.5, 0.2601], ["In", 0.25, 0.75, 0.2601], ["Ga", 0.5, 0.0, 0.2601], ["In", 0.75, 0.25, 0.2601], ["Ga", 0.5, 0.5, 0.2601], ["In", 0.75, 0.75, 0.2601], ["Sb", 0.1164, 0.375, 0.2168], ["Sb", 0.3836, 0.125, 0.2168], ["Sb", 0.1164, 0.875, 0.2168], ["Sb", 0.3836, 0.625, 0.2168], ["Sb", 0.6164, 0.375, 0.2168], ["Sb", 0.8836, 0.125, 0.2168], ["Sb", 0.6164, 0.875, 0.2168], ["Sb", 0.8836, 0.625, 0.2168], ["Ga", 0.0, 0.25, 0.1734], ["In", 0.25, 0.0, 0.1734], ["Ga", 0.0, 0.75, 0.1734], ["In", 0.25, 0.5, 0.1734], ["Ga", 0.5, 0.25, 0.1734], ["In", 0.75, 0.0, 0.1734], ["Ga", 0.5, 0.75, 0.1734], ["In", 0.75, 0.5, 0.1734], ["Sb", 0.1164, 0.125, 0.1301], ["Sb", 0.3836, 0.375, 0.1301], ["Sb", 0.1164, 0.625, 0.1301], ["Sb", 0.3836, 0.875, 0.1301], ["Sb", 0.6164, 0.125, 0.1301], ["Sb", 0.8836, 0.375, 0.1301], ["Sb", 0.6164, 0.625, 0.1301], ["Sb", 0.8836, 0.875, 0.1301], ["Ga", 0.9979, 0.0028, 0.0873], ["In", 0.2486, 0.2518, 0.0829], ["Ga", 0.997, 0.506, 0.0886], ["In", 0.2539, 0.7454, 0.0844], ["Ga", 0.4949, 0.0062, 0.0874], ["In", 0.7566, 0.2451, 0.0868], ["Ga", 0.4956, 0.5046, 0.0901], ["In", 0.7605, 0.7424, 0.0856], ["Sb", 0.1105, 0.3918, 0.0444], ["Sb", 0.3972, 0.1344, 0.0391], ["Sb", 0.1279, 0.8926, 0.0456], ["Sb", 0.39, 0.6135, 0.0422], ["Sb", 0.632, 0.3976, 0.0521], ["Sb", 0.8888, 0.1244, 0.041], ["Sb", 0.6219, 0.8812, 0.0504], ["Sb", 0.9121, 0.6381, 0.0409], ["Ga", 0.9744, 0.2848, 0.001], ["In", 0.2447, 0.0215, 0.9968], ["Ga", 0.0528, 0.7636, 0.9965], ["In", 0.2732, 0.472, 0.9961], ["Ga", 0.5402, 0.2673, 0.0075], ["In", 0.7147, 0.0309, 0.004], ["Ga", 0.5002, 0.7689, 0.0083], ["In", 0.777, 0.4994, 0.0058], ["O", 0.5781, 0.7512, 0.9671], ["O", 0.1001, 0.6287, 0.5624], ["Nb", 0.3301, 0.3443, 0.7017], ["O", 0.2541, 0.3218, 0.9773], ["Si", 0.7779, 0.084, 0.9197], ["Si", 0.1457, 0.3873, 0.6712], ["O", 0.4673, 0.3032, 0.6849], ["O", 0.0607, 0.4445, 0.6443], ["Nb", 0.0259, 0.1718, 0.4914], ["O", 0.0197, 0.4091, 0.8504], ["Si", 0.6787, 0.75, 0.6817], ["O", 0.5716, 0.2147, 0.58], ["O", 0.6708, 0.2058, 0.99], ["Si", 0.9194, 0.7426, 0.4822], ["O", 0.6833, 0.3391, 0.9343], ["O", 0.8397, 0.4784, 0.6705], ["O", 0.9972, 0.3344, 0.7637], ["Si", 0.4034, 0.5669, 0.7429], ["Nb", 0.5372, 0.3718, 0.9189], ["Nb", 0.2884, 0.7948, 0.9523], ["O", 0.3961, 0.3273, 0.9088], ["Si", 0.488, 0.3162, 0.8336], ["O", 0.9147, 0.7853, 0.5239], ["O", 0.5469, 0.8954, 0.9136], ["O", 0.5665, 0.323, 0.8689], ["Nb", 0.2566, 0.1607, 0.775], ["Si", 0.5733, 0.3387, 0.6648], ["O", 0.8339, 0.1837, 0.8261], ["Nb", 0.2408, 0.5975, 0.8123], ["O", 0.7819, 0.4301, 0.4618], ["O", 0.0315, 0.7871, 0.8831], ["O", 0.7905, 0.2016, 0.5761], ["O", 0.3828, 0.6274, 0.8272], ["O", 0.7545, 0.5621, 0.9563], ["O", 0.3885, 0.4413, 0.7349], ["O", 0.8615, 0.0508, 0.8894], ["O", 0.0439, 0.2172, 0.8242], ["Si", 0.4575, 0.6689, 0.6645], ["Si", 0.5574, 0.5048, 0.6122], ["O", 0.6448, 0.4265, 0.6861], ["O", 0.194, 0.4935, 0.5081], ["Nb", 0.8137, 0.077, 0.7901], ["Nb", 0.9963, 0.2195, 0.7283], ["Nb", 0.8201, 0.5041, 0.5016], ["O", 0.6063, 0.8344, 0.5649], ["O", 0.4186, 0.86, 0.4419], ["Nb", 0.199, 0.5638, 0.9092], ["O", 0.6588, 0.0945, 0.8012], ["O", 0.9925, 0.1906, 0.5418], ["Si", 0.6787, 0.9407, 0.7339], ["Si", 0.15, 0.781, 0.8666], ["O", 0.8277, 0.6506, 0.4777], ["Si", 0.2511, 0.5342, 0.4705], ["Nb", 0.9514, 0.1224, 0.8543], ["O", 0.6612, 0.1152, 0.9031], ["O", 0.0324, 0.6932, 0.4729], ["Nb", 0.1386, 0.9361, 0.5983], ["O", 0.3112, 0.6445, 0.4748], ["O", 0.1094, 0.155, 0.7479], ["O", 0.6119, 0.7786, 0.4667], ["O", 0.7044, 0.9928, 0.5327], ["O", 0.4349, 0.9518, 0.6345], ["O", 0.7889, 0.008, 0.4567], ["Si", 0.8126, 0.5606, 0.918], ["O", 0.9138, 0.7349, 0.6104], ["Nb", 0.9522, 0.0864, 0.6416], ["Si", 0.5346, 0.7709, 0.9265], ["O", 0.2838, 0.0722, 0.8687], ["O", 0.2972, 0.6116, 0.7628], ["O", 0.8598, 0.2748, 0.6911], ["Si", 0.5008, 0.7828, 0.5476], ["O", 0.5002, 0.5748, 0.7721], ["O", 0.6398, 0.1983, 0.7298], ["Nb", 0.3409, 0.1943, 0.8927], ["O", 0.5505, 0.0307, 0.9796], ["O", 0.2469, 0.3223, 0.6559], ["O", 0.2074, 0.4477, 0.7033], ["O", 0.9801, 0.7866, 0.955], ["O", 0.4719, 0.575, 0.6344], ["Si", 0.4815, 0.5542, 0.8154], ["O", 0.5426, 0.384, 0.6254], ["O", 0.0457, 0.2976, 0.9555], ["O", 0.7612, 0.8046, 0.6534], ["O", 0.01, 0.0318, 0.4771], ["O", 0.1626, 0.5462, 0.4385], ["Nb", 0.5566, 0.1375, 0.7691], ["O", 0.6935, 0.5407, 0.5242], ["O", 0.9837, 0.4857, 0.4861], ["O", 0.5363, 0.5155, 0.9081], ["O", 0.6466, 0.0163, 0.6001], ["O", 0.4364, 0.6225, 0.705], ["O", 0.6718, 0.8232, 0.7176], ["O", 0.9257, 0.9328, 0.6377], ["O", 0.2875, 0.2289, 0.7266], ["Si", 0.719, 0.5211, 0.6688], ["Nb", 0.0053, 0.373, 0.9014], ["O", 0.9249, 0.2429, 0.4676], ["Si", 0.1907, 0.0135, 0.8475], ["O", 0.0542, 0.308, 0.6895], ["O", 0.2439, 0.9306, 0.9475], ["O", 0.1964, 0.8721, 0.6377], ["Nb", 0.9785, 0.7156, 0.5644], ["O", 0.648, 0.2321, 0.657], ["Nb", 0.6721, 0.1624, 0.6049], ["O", 0.6749, 0.5406, 0.6272], ["O", 0.7304, 0.5437, 0.8848], ["O", 0.763, 0.9472, 0.7669], ["O", 0.9595, 0.2346, 0.6231], ["Nb", 0.7514, 0.1657, 0.6961], ["O", 0.2201, 0.7273, 0.8995], ["O", 0.7352, 0.9944, 0.9482], ["Si", 0.6128, 0.5886, 0.8817], ["O", 0.5144, 0.4938, 0.493], ["O", 0.8243, 0.1828, 0.9434], ["O", 0.0625, 0.8406, 0.5694], ["O", 0.2679, 0.9477, 0.5785], ["O", 0.8955, 0.4594, 0.9159], ["O", 0.2055, 0.0486, 0.8043], ["O", 0.9201, 0.5815, 0.5429], ["O", 0.3894, 0.239, 0.845], ["Nb", 0.6833, 0.0468, 0.4853], ["O", 0.2405, 0.5346, 0.862], ["O", 0.2104, 0.2149, 0.9172], ["O", 0.1842, 0.72, 0.9787], ["O", 0.9643, 0.2383, 0.8896], ["O", 0.8824, 0.8326, 0.4529], ["Nb", 0.0622, 0.5069, 0.5326], ["O", 0.4997, 0.3456, 0.9684], ["O", 0.1404, 0.4234, 0.9124], ["O", 0.9937, 0.1024, 0.688], ["O", 0.5556, 0.9826, 0.4645], ["O", 0.4466, 0.4331, 0.8232], ["Si", 0.8474, 0.8399, 0.6239], ["Si", 0.986, 0.7187, 0.9179], ["Si", 0.7517, 0.2718, 0.963], ["O", 0.3745, 0.8281, 0.9924], ["O", 0.8701, 0.3981, 0.6058], ["O", 0.3612, 0.7412, 0.6521], ["O", 0.4656, 0.8551, 0.5129], ["Nb", 0.3506, 0.858, 0.6187], ["O", 0.0429, 0.3909, 0.5597], ["Nb", 0.0796, 0.3495, 0.8068], ["O", 0.4412, 0.1141, 0.9189], ["O", 0.7166, 0.6305, 0.6914], ["O", 0.4001, 0.1219, 0.7742], ["O", 0.2022, 0.8886, 0.853], ["Si", 0.1687, 0.2462, 0.9587], ["O", 0.4097, 0.7485, 0.9245], ["O", 0.1554, 0.4828, 0.7985], ["O", 0.8377, 0.3434, 0.9864], ["O", 0.3289, 0.4345, 0.456], ["O", 0.8586, 0.15, 0.7449], ["O", 0.0699, 0.0648, 0.6091], ["O", 0.5293, 0.6702, 0.5311], ["Si", 0.5654, 0.5495, 0.5282], ["O", 0.2229, 0.2839, 0.7978], ["O", 0.5835, 0.5825, 0.8391], ["O", 0.601, 0.707, 0.8963], ["O", 0.8723, 0.6699, 0.9082], ["O", 0.5687, 0.9975, 0.7452], ["O", 0.9231, 0.0135, 0.8136], ["O", 0.6843, 0.1875, 0.4803], ["O", 0.8014, 0.1155, 0.6464], ["O", 0.7297, 0.0208, 0.7026], ["O", 0.541, 0.5021, 0.5688], ["O", 0.1564, 0.2227, 0.4775], ["Si", 0.6863, 0.9288, 0.5712], ["Nb", 0.9074, 0.2945, 0.5675], ["Si", 0.5141, 0.8547, 0.4725], ["O", 0.061, 0.6142, 0.9223], ["O", 0.4116, 0.7806, 0.5782], ["Nb", 0.9284, 0.3714, 0.6512], ["O", 0.1547, 0.7071, 0.8295], ["O", 0.5637, 0.7403, 0.6636], ["O", 0.5389, 0.2657, 0.797], ["O", 0.8458, 0.3741, 0.5315], ["O", 0.7956, 0.8822, 0.5861], ["Nb", 0.5627, 0.0311, 0.9308], ["O", 0.0775, 0.0459, 0.8636], ["O", 0.1461, 0.1421, 0.9825], ["O", 0.2949, 0.5496, 0.9458]]}, "structure_after_r2scan": {"lattice_angstrom": [[12.697, 0.0, 0.0], [0.0, 12.697, 0.0], [0.0, 0.0, 36.61]], "sites_fractional": [["Ga", 0.932, 0.9806, 0.4371], ["In", 0.2311, 0.2981, 0.4353], ["Ga", 0.0132, 0.5813, 0.443], ["In", 0.2754, 0.7567, 0.4314], ["Ga", 0.4713, 0.9881, 0.4157], ["In", 0.7708, 0.2855, 0.4388], ["Ga", 0.4614, 0.4897, 0.444], ["In", 0.7313, 0.7669, 0.4325], ["Sb", 0.0877, 0.3897, 0.3879], ["Sb", 0.3599, 0.1456, 0.3923], ["Sb", 0.107, 0.8744, 0.3983], ["Sb", 0.3945, 0.6226, 0.3878], ["Sb", 0.5977, 0.3703, 0.3984], ["Sb", 0.8782, 0.1378, 0.3894], ["Sb", 0.6162, 0.8818, 0.38], ["Sb", 0.8735, 0.6313, 0.3912], ["Ga", 0.0055, 0.2485, 0.3454], ["In", 0.2381, 0.9941, 0.3498], ["Ga", 0.0022, 0.751, 0.3488], ["In", 0.2461, 0.4953, 0.3483], ["Ga", 0.4976, 0.2502, 0.3479], ["In", 0.7589, 0.0114, 0.3441], ["Ga", 0.5, 0.747, 0.3434], ["In", 0.7394, 0.4904, 0.3506], ["Sb", 0.1164, 0.125, 0.3035], ["Sb", 0.3836, 0.375, 0.3035], ["Sb", 0.1164, 0.625, 0.3035], ["Sb", 0.3836, 0.875, 0.3035], ["Sb", 0.6164, 0.125, 0.3035], ["Sb", 0.8836, 0.375, 0.3035], ["Sb", 0.6164, 0.625, 0.3035], ["Sb", 0.8836, 0.875, 0.3035], ["Ga", 0.0, 0.0, 0.2601], ["In", 0.25, 0.25, 0.2601], ["Ga", 0.0, 0.5, 0.2601], ["In", 0.25, 0.75, 0.2601], ["Ga", 0.5, 0.0, 0.2601], ["In", 0.75, 0.25, 0.2601], ["Ga", 0.5, 0.5, 0.2601], ["In", 0.75, 0.75, 0.2601], ["Sb", 0.1164, 0.375, 0.2168], ["Sb", 0.3836, 0.125, 0.2168], ["Sb", 0.1164, 0.875, 0.2168], ["Sb", 0.3836, 0.625, 0.2168], ["Sb", 0.6164, 0.375, 0.2168], ["Sb", 0.8836, 0.125, 0.2168], ["Sb", 0.6164, 0.875, 0.2168], ["Sb", 0.8836, 0.625, 0.2168], ["Ga", 0.0, 0.25, 0.1734], ["In", 0.25, 0.0, 0.1734], ["Ga", 0.0, 0.75, 0.1734], ["In", 0.25, 0.5, 0.1734], ["Ga", 0.5, 0.25, 0.1734], ["In", 0.75, 0.0, 0.1734], ["Ga", 0.5, 0.75, 0.1734], ["In", 0.75, 0.5, 0.1734], ["Sb", 0.1164, 0.125, 0.1301], ["Sb", 0.3836, 0.375, 0.1301], ["Sb", 0.1164, 0.625, 0.1301], ["Sb", 0.3836, 0.875, 0.1301], ["Sb", 0.6164, 0.125, 0.1301], ["Sb", 0.8836, 0.375, 0.1301], ["Sb", 0.6164, 0.625, 0.1301], ["Sb", 0.8836, 0.875, 0.1301], ["Ga", 0.0001, 0.0001, 0.0867], ["In", 0.2486, 0.2499, 0.0829], ["Ga", 0.9982, 0.5046, 0.0881], ["In", 0.2552, 0.7433, 0.0843], ["Ga", 0.4958, 0.0044, 0.0872], ["In", 0.7593, 0.2425, 0.087], ["Ga", 0.4983, 0.5023, 0.0899], ["In", 0.7601, 0.7434, 0.0856], ["Sb", 0.1056, 0.3849, 0.043], ["Sb", 0.3939, 0.1301, 0.038], ["Sb", 0.1255, 0.8858, 0.0441], ["Sb", 0.3883, 0.6066, 0.0414], ["Sb", 0.6317, 0.3919, 0.0514], ["Sb", 0.8852, 0.1173, 0.0397], ["Sb", 0.6178, 0.8763, 0.0489], ["Sb", 0.9093, 0.6344, 0.0398], ["Ga", 0.9685, 0.2758, 0.9999], ["In", 0.2411, 0.016, 0.9962], ["Ga", 0.0495, 0.7531, 0.9952], ["In", 0.2681, 0.465, 0.9962], ["Ga", 0.5346, 0.2648, 0.0071], ["In", 0.7073, 0.0274, 0.003], ["Ga", 0.4975, 0.7589, 0.0074], ["In", 0.774, 0.4943, 0.0049], ["O", 0.5742, 0.7404, 0.9657], ["O", 0.0904, 0.6325, 0.5612], ["Nb", 0.318, 0.3368, 0.7007], ["O", 0.2495, 0.3152, 0.9758], ["Si", 0.7692, 0.078, 0.9185], ["Si", 0.1317, 0.3847, 0.6729], ["O", 0.4517, 0.2982, 0.6803], ["O", 0.0478, 0.4465, 0.6469], ["Nb", 0.0153, 0.1849, 0.4912], ["O", 0.0157, 0.3924, 0.8489], ["Si", 0.6646, 0.7469, 0.6791], ["O", 0.5455, 0.2, 0.5801], ["O", 0.6645, 0.2009, 0.9889], ["Si", 0.9167, 0.7547, 0.4828], ["O", 0.6785, 0.3316, 0.9326], ["O", 0.8231, 0.4729, 0.671], ["O", 0.9832, 0.3272, 0.7631], ["Si", 0.3975, 0.5598, 0.7409], ["Nb", 0.5336, 0.3663, 0.9184], ["Nb", 0.2859, 0.7888, 0.9519], ["O", 0.3962, 0.3093, 0.9102], ["Si", 0.4814, 0.3112, 0.8327], ["O", 0.9152, 0.7973, 0.5247], ["O", 0.5429, 0.8847, 0.9124], ["O", 0.5605, 0.3209, 0.8673], ["Nb", 0.2471, 0.1472, 0.773], ["Si", 0.5593, 0.3358, 0.6619], ["O", 0.8277, 0.1711, 0.8243], ["Nb", 0.2365, 0.5835, 0.8113], ["O", 0.7685, 0.4455, 0.4619], ["O", 0.0288, 0.7744, 0.8809], ["O", 0.7675, 0.2168, 0.5764], ["O", 0.3779, 0.6206, 0.8252], ["O", 0.7525, 0.5515, 0.9542], ["O", 0.3845, 0.4345, 0.7318], ["O", 0.8529, 0.0425, 0.8882], ["O", 0.0346, 0.2035, 0.8216], ["Si", 0.4445, 0.6653, 0.6625], ["Si", 0.5465, 0.5037, 0.6102], ["O", 0.626, 0.425, 0.6842], ["O", 0.1802, 0.501, 0.5058], ["Nb", 0.8038, 0.0639, 0.7886], ["Nb", 0.9823, 0.2144, 0.7284], ["Nb", 0.8053, 0.5217, 0.501], ["O", 0.6101, 0.8304, 0.5613], ["O", 0.4129, 0.8697, 0.4436], ["Nb", 0.1969, 0.5546, 0.9078], ["O", 0.6495, 0.0873, 0.7994], ["O", 0.9687, 0.2001, 0.5412], ["Si", 0.6645, 0.9351, 0.7319], ["Si", 0.1472, 0.7687, 0.8645], ["O", 0.8205, 0.6668, 0.4786], ["Si", 0.2411, 0.5428, 0.4689], ["Nb", 0.9438, 0.1094, 0.8529], ["O", 0.6533, 0.109, 0.9016], ["O", 0.0277, 0.7, 0.4742], ["Nb", 0.1332, 0.9409, 0.6008], ["O", 0.3033, 0.6515, 0.4744], ["O", 0.0962, 0.1477, 0.7461], ["O", 0.6085, 0.7971, 0.4704], ["O", 0.7077, 0.9953, 0.5313], ["O", 0.4229, 0.9572, 0.6433], ["O", 0.7774, 0.0114, 0.4528], ["Si", 0.8087, 0.5504, 0.9156], ["O", 0.9072, 0.7333, 0.6115], ["Nb", 0.9387, 0.0862, 0.6402], ["Si", 0.53, 0.7606, 0.9253], ["O", 0.2736, 0.0667, 0.8646], ["O", 0.2909, 0.6, 0.7614], ["O", 0.8454, 0.2704, 0.6911], ["Si", 0.4943, 0.7921, 0.5481], ["O", 0.495, 0.568, 0.7698], ["O", 0.6272, 0.1922, 0.7277], ["Nb", 0.335, 0.183, 0.8913], ["O", 0.5427, 0.0241, 0.9778], ["O", 0.232, 0.3222, 0.6557], ["O", 0.194, 0.4373, 0.7064], ["O", 0.9793, 0.7764, 0.9529], ["O", 0.4584, 0.5695, 0.633], ["Si", 0.4766, 0.5476, 0.8132], ["O", 0.5347, 0.381, 0.6219], ["O", 0.0411, 0.2903, 0.9539], ["O", 0.7487, 0.8021, 0.6517], ["O", 0.9984, 0.0467, 0.4761], ["O", 0.1542, 0.5587, 0.4367], ["Nb", 0.5464, 0.1315, 0.768], ["O", 0.6787, 0.5631, 0.5227], ["O", 0.9696, 0.4973, 0.4848], ["O", 0.528, 0.5093, 0.9058], ["O", 0.642, 0.0116, 0.5982], ["O", 0.4275, 0.6197, 0.7034], ["O", 0.6535, 0.8188, 0.7151], ["O", 0.9147, 0.9322, 0.6382], ["O", 0.2793, 0.2187, 0.7254], ["Si", 0.7039, 0.5179, 0.6678], ["Nb", 0.0016, 0.3594, 0.9016], ["O", 0.9211, 0.2603, 0.4658], ["Si", 0.1838, 0.001, 0.8441], ["O", 0.0403, 0.3028, 0.6892], ["O", 0.2413, 0.924, 0.9466], ["O", 0.189, 0.8813, 0.6415], ["Nb", 0.9709, 0.7201, 0.5648], ["O", 0.635, 0.23, 0.6554], ["Nb", 0.6538, 0.1598, 0.6036], ["O", 0.663, 0.5393, 0.6259], ["O", 0.7247, 0.5346, 0.8829], ["O", 0.7497, 0.9376, 0.7647], ["O", 0.943, 0.2363, 0.6233], ["Nb", 0.7392, 0.1597, 0.6946], ["O", 0.2174, 0.7146, 0.897], ["O", 0.7277, 0.9887, 0.9471], ["Si", 0.6071, 0.5801, 0.8798], ["O", 0.504, 0.502, 0.4915], ["O", 0.8174, 0.1763, 0.9418], ["O", 0.0612, 0.8409, 0.5733], ["O", 0.2642, 0.9546, 0.5821], ["O", 0.8907, 0.448, 0.9127], ["O", 0.1954, 0.0314, 0.8005], ["O", 0.9083, 0.5913, 0.5425], ["O", 0.3834, 0.2351, 0.8447], ["Nb", 0.6807, 0.0537, 0.4843], ["O", 0.2408, 0.5224, 0.8605], ["O", 0.2051, 0.2072, 0.9159], ["O", 0.1816, 0.711, 0.9769], ["O", 0.965, 0.2238, 0.8877], ["O", 0.8821, 0.8442, 0.4533], ["Nb", 0.0497, 0.5135, 0.5304], ["O", 0.4985, 0.3492, 0.9684], ["O", 0.1355, 0.4132, 0.9094], ["O", 0.9791, 0.0992, 0.6866], ["O", 0.5457, 0.9977, 0.4661], ["O", 0.4393, 0.4268, 0.8203], ["Si", 0.8392, 0.8379, 0.6236], ["Si", 0.9836, 0.7073, 0.9161], ["Si", 0.7462, 0.2655, 0.9619], ["O", 0.3724, 0.821, 0.9914], ["O", 0.8614, 0.4053, 0.6062], ["O", 0.3472, 0.7382, 0.6513], ["O", 0.4571, 0.8692, 0.5149], ["Nb", 0.344, 0.8664, 0.6225], ["O", 0.0267, 0.3973, 0.5575], ["Nb", 0.0719, 0.337, 0.8059], ["O", 0.4322, 0.0962, 0.9158], ["O", 0.7011, 0.6279, 0.69], ["O", 0.3914, 0.1133, 0.7742], ["O", 0.1993, 0.8768, 0.8512], ["Si", 0.165, 0.2386, 0.9575], ["O", 0.4049, 0.7379, 0.9236], ["O", 0.1546, 0.4654, 0.7972], ["O", 0.8332, 0.3371, 0.9847], ["O", 0.3188, 0.4429, 0.4549], ["O", 0.8478, 0.1398, 0.7437], ["O", 0.0597, 0.0684, 0.6092], ["O", 0.5019, 0.6761, 0.5315], ["Si", 0.5504, 0.56, 0.5268], ["O", 0.216, 0.2653, 0.7982], ["O", 0.5789, 0.5743, 0.8369], ["O", 0.5961, 0.6986, 0.8944], ["O", 0.87, 0.6586, 0.906], ["O", 0.5556, 0.9921, 0.7438], ["O", 0.9103, 0.9977, 0.812], ["O", 0.6882, 0.1941, 0.4806], ["O", 0.7872, 0.113, 0.6453], ["O", 0.7169, 0.0148, 0.7009], ["O", 0.5323, 0.5057, 0.5668], ["O", 0.1482, 0.2325, 0.4796], ["Si", 0.6864, 0.9279, 0.5685], ["Nb", 0.8876, 0.3059, 0.5659], ["Si", 0.5072, 0.8698, 0.4745], ["O", 0.0585, 0.6028, 0.9213], ["O", 0.416, 0.8005, 0.5821], ["Nb", 0.9164, 0.3697, 0.6514], ["O", 0.1497, 0.694, 0.8274], ["O", 0.5508, 0.7366, 0.66], ["O", 0.5312, 0.2583, 0.7961], ["O", 0.8269, 0.389, 0.5314], ["O", 0.7943, 0.8806, 0.5849], ["Nb", 0.557, 0.0208, 0.9295], ["O", 0.0687, 0.0302, 0.8598], ["O", 0.1412, 0.1352, 0.9813], ["O", 0.2894, 0.5369, 0.9448]]}, "definitions": "The barrier for holes is the channel's valence edge less the insulator's, and that for electrons is the insulator's conduction edge less the channel's. By our own rule, the glass's valence edge passes over one filled level for every 20 anions, which in oxides usually puts it 0.2 to 0.7 eV under the highest, and with nitrogen can put it further. Its conduction edge passes over up to as many empty levels that are spread over fewer than ten atoms.", "notes_on_the_results": {"caveats": ["The channel has next to no gap in this calculation, and any that the real one has would lower the barrier for electrons."]}, "run_times": ["r²SCAN and HSE06 on the channel's crystal in our DFT code (8 atoms): 296 s on 16 vCPUs (Intel Xeon).", "melt, quench and vibrations of the glass with PET-MAD, 6 runs (104 atoms): 958 to 1,610 s each on 4 vCPUs (AMD EPYC, Intel Xeon).", "r²SCAN relaxation of the glass in our DFT code, 6 runs (104 atoms): 196 to 941 s each on 16 vCPUs (AMD EPYC, Intel Xeon).", "levels of the glass in our DFT code, once with HSE06 and twice with dielectric-dependent PBE0, 6 runs (104 atoms): 243 to 630 s each on 16 vCPUs (AMD EPYC, Intel Xeon).", "melt and quench of the insulator on the channel with PET-MAD, 10 runs (269 atoms): 855 to 1,498 s each on 16 vCPUs (AMD EPYC, Intel Xeon).", "r²SCAN relaxation of the stack in our DFT code, 10 runs (269 atoms): 431 to 799 s each on 16 vCPUs (AMD EPYC, Intel Xeon)."]}